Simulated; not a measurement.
{"formula": "Ni9Si4B2", "space_group": "I-42m", "property": "optical response and colour of a metal", "method": {"name": "r²SCAN", "program": "dft", "known_error": "In our tests on 21 metals, its reflectance near 633 nm missed the measured one by 4 percentage points in the median, but by 19 to 28 in copper, TiN and AuAl₂, and in an earlier test by 38 in VN."}, "notes": ["The spectrum is that of independent particles, without local fields or spin–orbit coupling. The free electrons' damping isn't calculated, but taken as 0.1 eV. The transitions between bands are smeared by 0.1 eV, and their lifetimes, which would smooth peaks and dips, are left out.", "A reflectance is a flat surface's at normal incidence, and the colour is that of its mirror reflection in daylight. They and ε are means over polarisations. The film is free-standing and has that mean ε, and the sunlight is AM1.5G. The sphere is far smaller than the wavelength, and a value for a range is a mean over photon energy.", "The lowest plasmon is taken as the first energy at which ε₁ rises through zero with an ε₂ under 2, or under 5 if that zero is sharp. The strongest peak of energy loss can lie far higher. Over 8 eV ε₁ often grazes zero, so the plasmon can be many eV wide, and another zero could have counted. Its energy hasn't been tested against measurement."], "structure": {"cell": {"a": 8.58, "c": 4.123}, "sites": [["Ni", "2a", 0, 0, 0], ["Ni", "16j", 0.0792, 0.2947, 0.2485], ["Si", "8i", 0.157, 0.157, 0.7182], ["B", "4c", 0, 0.5, 0]], "relaxed_in": "r²SCAN", "starting_structure": "a calculated one from the Materials Project"}, "values": {"unscreened_plasma_energy_of_free_electrons_eV": 3.02, "least_unscreened_plasma_energy_over_polarisations_eV": 2.07, "polarisation_of_plasmon_and_onset": "along c", "lowest_plasmon_eV": 21.4, "interband_onset_eV": null, "reflectance_percent": {"450 nm": 47, "550 nm": 49, "633 nm": 51, "650 nm": 51}, "permittivity_at_633_nm": {"ε1": 1.3, "ε2": 20}, "interband_ε2": {"0.5 eV": 45, "0.75 eV": 27, "1 eV": 30, "1.25 eV": 32, "1.5 eV": 25, "2 eV": 20, "3 eV": 12, "5 eV": 9.5}, "colour_CIELAB": {"L*": 76, "a*": 0, "b*": 3, "C*": 3}, "sunlight_absorbed_by_an_opaque_piece_percent": 46, "daylight_through_a_10_nm_film_percent": 25, "width_of_hyperbolic_range_eV": 0.0, "absorption_of_a_small_sphere_in_water_um2_per_um3": {"400 to 700 nm": 16, "700 to 1350 nm": 5.5}, "mean_interband_ε2_from_800_to_2500_nm": 30}, "ground_state": {"method": "r²SCAN", "program": "dft", "energy_above_hull_meV_per_atom": 0, "magnetic_order": "none"}, "notes_on_the_results": {"notes": ["The free electrons' plasma energy is 3.02 eV (2.1 across c and 4.3 along c). The plasmon is given for light polarised along c, where the crystal conducts best. That polarisation's ε₁ first rises through zero at 1.75 eV, but with an ε₂ of 11 that is too damped to count as a plasmon. The lowest zero that is sharp, or has little loss, is the plasmon at 21.40 eV.", "Up to 8 eV, the mean ε₂ of the transitions between bands has a local peak of 11 at 6.7 eV. For light polarised along c, the ε₂ of the transitions between bands is already over 1 at 0.3 eV, the lowest energy that is looked at, so no onset is given. A clear window, in which it stays under 1 just above the plasmon, is looked for only where the plasmon lies under 5 eV.", "At 633 nm, by axis, ε is 0.97 + 25i across c and 2.0 + 11i along c. Depending on the polarisation, it reflects 57% across c and 40% along c, a contrast of 17 points.", "The absorption of a small sphere of it in water has no strong, clear peak between 0.5 and 5 eV, but rises to 36 μm² per μm³ by 5 eV. The sphere's plasmon needs ε₁ near −3.5 and a small ε₂.", "From 2.18 eV to 3.52 eV, ε₁ is negative for one polarisation and positive for another, and that is the widest of several such stretches. But to count as hyperbolic it has to be larger in size than ε₂ in both, and no such range is 0.05 eV wide. Within that stretch it comes nearest at 2.56 eV, where ε is −3.6 + 16i across c and 5.0 + 11i along c."]}, "run_times": {"this_property": ["r²SCAN single point with independent-particle optics (15 atoms, 375 k-points, 191 bands, k·p interpolation between the k-points): 2.3 min on 4 vCPUs (AMD EPYC)."]}}